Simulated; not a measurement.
{"formula": "Pd2ZrSn", "space_group": "Fm-3m", "property": "Mössbauer parameters", "of": {"nucleus": "119Sn"}, "method": {"name": "r²SCAN", "program": "dft", "known_error": "In our tests its isomer shifts missed 27 measured ones by 0.12 mm/s on average, and its splittings were typically a quarter off, and too large for tin(II)."}, "notes": ["The parameters are for atoms at rest. Velocities are for the γ ray of 23.87 keV.", "The isomer shift is against CaSnO₃ or SnO₂, from the density at the nucleus by a straight line that is fitted to the measured shifts of 27 sites. How well it ranks similar crystals hasn't been tested.", "The values leave out spin–orbit coupling."], "structure": {"cell": {"a": 6.593}, "sites": [["Pd", "8c", 0.25, 0.25, 0.25], ["Zr", "4a", 0, 0, 0], ["Sn", "4b", 0.5, 0.5, 0.5]], "relaxed_in": "r²SCAN", "starting_structure": "a calculated one from the Materials Cloud three-dimensional crystals database, as copied in the data set Massive Atomic Diversity"}, "values": {"sites": {"Sn": {"isomer_shift_mm_per_s": 1.37, "quadrupole_splitting_mm_per_s": 0}}}, "ground_state": {"method": "r²SCAN", "program": "dft", "energy_above_hull_meV_per_atom": 47, "magnetic_order": "none"}, "notes_on_the_results": {"notes": ["By Löwdin's projections, Sn's valence shell holds 1.32 s and 3.12 p electrons. These counts move charge from anions to cations, so they compare only between sites with like neighbours, and to about 0.03 electron. In a few test crystals an s electron was worth about +3.6 mm/s of shift, and a p electron −0.4."]}, "run_times": {"this_property": ["r²SCAN single point with electric field gradients, 2 runs (4 atoms): 9 s (18×18×18 k-mesh) and 23 s (24×24×24 k-mesh) on 4 vCPUs (AMD EPYC).", "r²SCAN single point (4 atoms, 14×14×14 k-mesh): 8 s on 4 vCPUs (AMD EPYC).", "Together these used 2.7 vCPU-minutes."]}}